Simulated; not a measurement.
{"formula": "Ni6OF11", "space_group": "Cm", "property": "magnetic ordering temperature, exchange couplings and magnons", "method": {"name": "r²SCAN+U (U = 2.4 eV on Ni) fit to collinear orders' energies, with a classical Monte Carlo", "program": "The DFT code and UppASD 6.0.2", "known_error": "On oxides and fluorides with a U it was mostly too low, and came within a quarter of the measured ordering temperature for 7 of 9 in our first test but only 1 of 11 in a second, where it gave 0.1 to 2 times the measured one, and it was far too high for a ferromagnetic iodide."}, "notes": ["The couplings are from the energies of collinear orders, with the relaxed crystal held. 38 runs were made, in cells of up to 36 atoms. The k-meshes have 24 to 48 points.", "The magnons are from linear spin-wave theory without anisotropy.", "The Curie–Weiss temperature is much rougher than an ordering temperature, and can have the wrong sign where couplings compete.", "A coupling's neighbours are the number of such pairs that an atom of its first site has, on average.", "With a U the couplings and magnons may still be too strong. Classical spins order too low, which can hide that in the temperature.", "An element's sites are numbered as they come in the structure.", "The remaining notes are on the crystal's structure and ground state.", "In our tests on five chlorides and bromides, the gap in r²SCAN with a U was up to 1.5 eV too narrow. We have tested no fluoride, whose gap may be several eV too narrow.", "r²SCAN+U can choose the wrong magnetic order, or give one to a crystal that really has none."], "caution": "Some of these results are doubtful; see the notes after them.", "structure": {"cell": {"a": 8.975, "b": 6.62, "c": 7.227, "beta": 111.82}, "sites": [["Ni", "2a", 0, 0, 0], ["Ni", "2a", 0.0019, 0, 0.4866], ["Ni", "2a", 0.3234, 0, 0.3275], ["Ni", "2a", 0.3318, 0, 0.8248], ["Ni", "2a", 0.6631, 0, 0.1583], ["Ni", "2a", 0.6675, 0, 0.6576], ["O", "2a", 0.0978, 0, 0.2887], ["F", "2a", 0.2317, 0, 0.0268], ["F", "2a", 0.4349, 0, 0.6249], ["F", "2a", 0.5578, 0, 0.3582], ["F", "2a", 0.7655, 0, 0.9564], ["F", "2a", 0.9021, 0, 0.6958], ["F", "4b", 0.1662, 0.1979, 0.6577], ["F", "4b", 0.3288, 0.3038, 0.3269], ["F", "4b", 0.4981, 0.1974, 0.9911]], "relaxed_in": "r²SCAN+U (U = 2.4 eV on Ni)", "starting_structure": "a calculated one from the Materials Project"}, "values": {"neel_temperature_K": 54, "mean_field_temperature_K": 225, "curie_weiss_temperature_K": 35, "model_keeps_the_order": true, "magnon_bandwidth_meV": 76, "fastest_magnon_speed_km_per_s": 4.8, "slowest_magnon_speed_km_per_s": 1.6, "mean_spins_with_what_they_induce_μB": {"Ni1": 2.5, "Ni2": 2.4, "Ni3": 2.5, "Ni4": 1.9, "Ni5": 1.9, "Ni6": 1.9}, "chief_couplings": [{"pair": "Ni1–Ni3", "distance_Å": 2.99, "neighbours": 1, "spins": "parallel", "J_meV": 26.3}, {"pair": "Ni3–Ni6", "distance_Å": 3.12, "neighbours": 1, "spins": "opposed", "J_meV": -1.2}, {"pair": "Ni2–Ni3", "distance_Å": 3.48, "neighbours": 1, "spins": "parallel", "J_meV": 24.7}, {"pair": "Ni2–Ni3", "distance_Å": 3.67, "neighbours": 2, "spins": "parallel", "J_meV": -3.9}, {"pair": "Ni1–Ni2", "distance_Å": 3.51, "neighbours": 1, "spins": "parallel", "J_meV": 24.4}, {"pair": "Ni1–Ni2", "distance_Å": 3.72, "neighbours": 1, "spins": "opposed", "J_meV": -3.3}, {"pair": "Ni3–Ni4", "distance_Å": 3.57, "neighbours": 1, "spins": "parallel", "J_meV": -2.3}, {"pair": "Ni3–Ni4", "distance_Å": 3.66, "neighbours": 1, "spins": "opposed", "J_meV": -4.3}, {"pair": "Ni5–Ni6", "distance_Å": 3.59, "neighbours": 1, "spins": "parallel", "J_meV": -1.9}, {"pair": "Ni5–Ni6", "distance_Å": 3.63, "neighbours": 1, "spins": "opposed", "J_meV": -3.4}, {"pair": "Ni1–Ni5", "distance_Å": 3.61, "neighbours": 1, "spins": "opposed", "J_meV": -2.0}, {"pair": "Ni1–Ni5", "distance_Å": 3.63, "neighbours": 2, "spins": "opposed", "J_meV": -2.8}, {"pair": "Ni3–Ni5", "distance_Å": 3.63, "neighbours": 2, "spins": "opposed", "J_meV": -2.5}, {"pair": "Ni3–Ni5", "distance_Å": 3.68, "neighbours": 1, "spins": "opposed", "J_meV": -3.4}, {"pair": "Ni4–Ni6", "distance_Å": 3.64, "neighbours": 1, "spins": "opposed", "J_meV": -3.2}, {"pair": "Ni4–Ni6", "distance_Å": 3.64, "neighbours": 2, "spins": "opposed", "J_meV": -2.7}, {"pair": "Ni1–Ni4", "distance_Å": 3.64, "neighbours": 1, "spins": "opposed", "J_meV": -3.5}, {"pair": "Ni1–Ni4", "distance_Å": 3.66, "neighbours": 2, "spins": "opposed", "J_meV": -4.0}, {"pair": "Ni2–Ni6", "distance_Å": 3.65, "neighbours": 2, "spins": "opposed", "J_meV": -3.0}, {"pair": "Ni2–Ni6", "distance_Å": 3.65, "neighbours": 1, "spins": "opposed", "J_meV": -1.9}]}, "ground_state": {"method": "r²SCAN+U", "program": "dft", "energy_above_hull_meV_per_atom": 34, "magnetic_order": "antiferromagnetic"}, "notes_on_the_results": {"notes": ["They are fitted to E = −Σ J e·e over pairs of unit vectors, so a positive J favours parallel spins. There are 24 couplings, out to 3.7 Å, which take in those of longer bonds. Of the couplings, 4 are too small to tell from none, and taken as none. The fit misses the energies by 0.33 meV per spin, where those energies span 28 meV per spin. So large a misfit could hide weak couplings that matter, so the results are rough.", "All of one atom's couplings add up to: Ni1 +73.2, Ni2 +52.6, Ni3 +54.8, Ni4 +22.2, Ni5 +17.4, Ni6 +19.2 meV. In such a sum each counts as positive where it favours this order. In the model, parallel spins lie 19 meV per spin above this order, with the structure held.", "In the model this order is stable against every small turn, so no spiral, canting or other order lies lower.", "With the same couplings, quantum spins that all had one S would have mean-field and Curie–Weiss temperatures (S + 1)/S times as large as these classical ones. But the model's moments differ in size, and if the real spins do too, no such factor holds."]}, "run_times": {"this_property": ["r²SCAN+U single point, 20 runs (36 atoms, spin-polarised): from 16 s (24 k-points) to 32 s (30 k-points) on 16 vCPUs, summing to 7.2 min.", "r²SCAN+U single point, 18 runs (18 atoms, 48 k-points, spin-polarised): 26 to 38 s each on 4 vCPUs (AMD EPYC), summing to 10 min.", "UppASD, classical Heisenberg Monte Carlo temperature scan with the model's ground state and spin waves (12 spins and 52 couplings per cell, supercells of some thousands of spins): 22 s on 16 vCPUs (AMD EPYC).", "Together these used 2.7 vCPU-hours."]}}